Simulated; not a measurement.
{"formula": "Tl", "space_group": "Im-3m", "property": "surface energy and work function", "of": {"face": "(1 0 0)", "termination": "Tl, with Tl at 1.96 Å beneath it as cut"}, "method": {"name": "r²SCAN on a slab", "program": "dft", "known_error": "In our r²SCAN tests, work functions were 0.2 eV too low on average and up to 0.7 (37 faces of 16 crystals), and five elements' mean surface energies within 21% of measurement; compounds' are untested."}, "notes": ["The surface stress is rough: in our test on one face of a metal, it went from 0.8 to 1.9 N/m with the mesh and the thickness.", "The cut breaks 26.0 Tl–Tl (3.39 Å) bonds per nm², for the two new faces together.", "The slab is bare and stoichiometric. A learned potential (PET-OMat) chose its cut and starting positions, from which r²SCAN relaxed it. A reconstruction may have been missed, and no other thickness was tried.", "The values leave out spin–orbit coupling."], "caution": "Some of these results are doubtful; see the notes after them.", "values": {"surface_energy_J_per_m2": 0.36, "work_function_eV": 3.49, "tensile_surface_stress_averaged_over_directions_N_per_m": 0.2, "outer_atoms_move_out_from_slab_middle_A": {"Tl": -0.22}}, "measured": ["Measured on Tl (phase not stated): mean surface energy 0.562 J/m² (525 to 559 K).", "Measured on Tl (phase not stated): mean surface energy 0.56 J/m² (553 K).", "Measured on Tl (β, Im-3m): work function 3.78 eV (polycrystal, 533 K, photoemission)."], "structure": {"cell": {"a": 3.919}, "sites": [["Tl", "2a", 0, 0, 0]], "relaxed_in": "r²SCAN", "starting_structure": "a calculated one from the Materials Project", "slab": {"atoms": 8, "thickness_A": 15.7, "surface_cell": {"a": 3.92, "b": 3.92, "gamma": 90.0}}}, "ground_state": {"method": "r²SCAN", "program": "dft", "energy_above_hull_meV_per_atom": 5, "magnetic_order": "none"}, "notes_on_the_results": {"notes": ["The atoms of so soft a crystal can stay where the learned potential left them, with forces under the limit, so the outer atoms' moves are unsure.", "Another cut of this face gives 0.4 J/m².", "The remaining notes are on the crystal's structure and ground state.", "r²SCAN puts another form of this element lower, and its energy above the hull is measured from that."]}, "run_times": {"this_property": ["The learned potential PET-OMat, first guess at the structure, which DFT may not use (1 atom): 11 s on 4 vCPUs (AMD EPYC).", "The learned potential PET-OMat, screening and relaxations of candidate slabs, 3 runs (at most 112 atoms): from 18 s (1 face) to 34 s (7 faces) on 16 vCPUs, summing to 71 s.", "r²SCAN relaxation in a fixed cell, 2 runs (cell with vacuum): 11 s (6 atoms, 121 k-points, 3 steps) and 12 s (8 atoms, 100 k-points, 4 steps) on 4 vCPUs (Intel Xeon).", "r²SCAN relaxation in a fixed cell, 3 runs (cell with vacuum): from 18 s (16 atoms, 50 k-points, 5 steps) to 86 s (20 atoms, 44 k-points, 12 steps) on 16 vCPUs, summing to 2.1 min.", "r²SCAN single point, 6 runs: from 13 s (1 atom, 6,144 k-points) to 45 s (1 atom, 6,560 k-points) on 4 vCPUs (Intel Xeon), summing to 2.5 min.", "r²SCAN single point, 4 runs: from 8 s (10 atoms, 160 k-points, cell with vacuum) to 22 s (16 atoms, 98 k-points, cell with vacuum) on 16 vCPUs, summing to 57 s.", "Together these used 80 vCPU-minutes.", "These runs were for 5 cuts of its faces together."]}}